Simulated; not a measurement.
{"formula": "MnAl", "space_group": "P4/mmm", "property": "shifts of the vibrations at Γ with pressure", "method": {"name": "harmonic modes at Γ, from force constants by displacements in r²SCAN, in cells with 2% less and more volume, with the shape and atoms relaxed, in the same magnetic order", "program": "The DFT code, with our own scripts for the modes and their slopes", "known_error": "In our only test on a metal, Sb, the slope was nearly twice the measured one, while in 14 insulators without moments, half of 62 measured slopes, all under 10 cm⁻¹ per GPa, were met within 0.4."}, "notes": ["A Grüneisen parameter is −d ln ν/d ln V, and a slope is that times the frequency over the bulk modulus, both at zero pressure and 0 K.", "In our tests on 20 non-magnetic metals in r²SCAN, 1.5 times the k-points along each axis changed the highest line's Grüneisen parameter by 3% or less in 18, and by 10 and 14% in the other two.", "In our tests, two codes' Grüneisen parameters differed by up to 0.15 for lines above 170 cm⁻¹, and mostly by up to 0.4 for those from 90 to 150, and none under 90 was compared.", "The k-points can move a metal's low modes far: in our tests a denser mesh raised one by half in one metal, and made a large imaginary one real in another.", "The remaining notes are on the crystal's structure and ground state.", "r²SCAN can give a metal moments that are too large, or that the real one lacks, and can choose the wrong order.", "r²SCAN's large moments on Mn made several metals' volumes over 5% too large in our tests."], "caution": "Some of these results are doubtful; see the notes after them.", "structure": {"cell": {"a": 2.784, "c": 3.584}, "sites": [["Mn", "1a", 0, 0, 0], ["Al", "1d", 0.5, 0.5, 0.5]], "relaxed_in": "r²SCAN", "starting_structure": "a calculated one from the Materials Project"}, "values": {"highest_mode_slope_cm-1_per_GPa": 7.1, "highest_mode_gruneisen_parameter": 2.09, "least_gruneisen_parameter_of_modes_from_50_cm-1": 1.6, "modes": [{"frequency_cm-1": 285, "symmetry": "Eu", "allowed_in": "infrared", "gruneisen_parameter": 1.6, "slope_cm-1_per_GPa": 4.8, "kinetic_energy_and_motion": "Al 67%, Mn 33%"}, {"frequency_cm-1": 321, "symmetry": "A2u", "allowed_in": "infrared", "gruneisen_parameter": 2.09, "slope_cm-1_per_GPa": 7.1, "kinetic_energy_and_motion": "Al 67%, Mn 33%"}], "bulk_modulus_GPa": 95, "percent_change_of_axes_for_1_percent_of_volume": {"a": 0.24, "c": 0.52}}, "ground_state": {"method": "r²SCAN", "program": "dft", "energy_above_hull_meV_per_atom": 0, "magnetic_order": "antiferromagnetic"}, "notes_on_the_results": {"notes": ["If it's really a metal, free electrons largely hide the infrared lines.", "A separate calculation of its harmonic spectrum, by frozen waves, found no imaginary mode at its own wavevectors.", "The remaining notes are on the crystal's structure and ground state.", "The crystal's relaxation began in space group Pm-3m with 2 atoms in the primitive cell, and didn't keep that symmetry.", "Against the structure on which the magnetic orders were first compared, the lowest one's relaxation strains the crystal by up to 16.8%."]}, "run_times": {"this_property": ["r²SCAN relaxation in a fixed cell, 7 runs (4 atoms, 3,888 k-points, spin-polarised, 1 step): 7 to 13 s each on 16 vCPUs, summing to 65 s.", "r²SCAN finite-difference Γ-point phonons with their ground state, 3 runs (4 atoms, 3,888 k-points, spin-polarised): 2.0 to 2.6 min each on 16 vCPUs (AMD EPYC), summing to 6.8 min.", "Together these used 2.1 vCPU-hours."]}}